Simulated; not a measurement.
{"formula": "Ag3Fe(AsO4)2", "space_group": "C2/m", "property": "infrared spectrum", "method": {"name": "r²SCAN+U (U = 2.5 eV on Fe), from the harmonic vibrations at Γ and the Born charges, with those charges from Berry phases, and with the electronic permittivity in HSE06", "program": "dft", "known_error": "In our tests of r²SCAN on 200 measured infrared and Raman lines of 41 crystals, half of the frequencies were within 1.6% and nine in ten within 7%, soft ones worst, but no intensity was compared with a measurement; none of those tests was on a magnet."}, "notes": ["In our tests HSE06's electronic permittivity was 5% below the measured one in MnO, and 7 to 25% below PBEsol+U's in four oxides.", "By symmetry, the optical modes are 11Ag + 7Bg, seen in Raman spectra alone; and 8Au + 13Bu, seen in infrared spectra alone.", "Only a few kinds of bond are examined in naming a mode's motion, so it may also stretch others.", "The magnetic order has less symmetry than the atoms, and the modes are averaged over its domains, so any splitting that it causes is left out.", "The lines are at their harmonic, transverse frequencies, and a negative one is imaginary. Stability away from Γ wasn't calculated. Intensities are areas, averaged over directions and for a mole of the formula as it's written. A relative one has the largest as 100, and is null where symmetry forbids the line. Brackets give the direction of the field that is absorbed. Only the main shares of the kinetic energy are given.", "The remaining notes are on the crystal's structure and ground state.", "In our tests on oxides, the gap in r²SCAN with a U missed measured ones by 0.5 eV on average, and was about as often too wide as too narrow.", "r²SCAN+U can choose the wrong magnetic order, or give one to a crystal that really has none."], "caution": "Some of these results are doubtful; see the notes after them.", "values": {"infrared_active_lines": 21, "strongest_line_cm-1": null, "as_calculated_for_the_unstable_structure": {"strongest_line_cm-1": 723, "its_intensity_km_per_mol": 1955, "total_intensity_km_per_mol": 9189, "highest_polar_longitudinal_frequency_cm-1": 884, "lines": [{"frequency_cm-1": -29, "symmetry": "Au (∥ b)", "relative_intensity": 3, "raman_active": false, "kinetic_energy": "Ag 67%, O 24%"}, {"frequency_cm-1": 39, "symmetry": "Bg", "relative_intensity": null, "raman_active": true, "kinetic_energy": "O 94%", "motion": "turns AsO₄ groups"}, {"frequency_cm-1": 41, "symmetry": "Ag", "relative_intensity": null, "raman_active": true, "kinetic_energy": "Ag 94%"}, {"frequency_cm-1": 51, "symmetry": "Bg", "relative_intensity": null, "raman_active": true, "kinetic_energy": "Ag 97%"}, {"frequency_cm-1": 57, "symmetry": "Au (∥ b)", "relative_intensity": 3, "raman_active": false, "kinetic_energy": "Ag 74%, O 16%"}, {"frequency_cm-1": 57, "symmetry": "Bu (⊥ b)", "relative_intensity": 1, "raman_active": false, "kinetic_energy": "Ag 87%"}, {"frequency_cm-1": 71, "symmetry": "Bu (⊥ b)", "relative_intensity": 2, "raman_active": false, "kinetic_energy": "Ag 85%"}, {"frequency_cm-1": 81, "symmetry": "Ag", "relative_intensity": null, "raman_active": true, "kinetic_energy": "Ag 71%, As 17%"}, {"frequency_cm-1": 90, "symmetry": "Au (∥ b)", "relative_intensity": 0, "raman_active": false, "kinetic_energy": "O 79%", "motion": "turns AsO₄ groups"}, {"frequency_cm-1": 123, "symmetry": "Bu (⊥ b)", "relative_intensity": 0, "raman_active": false, "kinetic_energy": "Ag 44%, Fe 21%, O 20%"}, {"frequency_cm-1": 142, "symmetry": "Bg", "relative_intensity": null, "raman_active": true, "kinetic_energy": "As 51%, O 48%", "motion": "shifts AsO₄ groups"}, {"frequency_cm-1": 166, "symmetry": "Bu (⊥ b)", "relative_intensity": 7, "raman_active": false, "kinetic_energy": "Ag 67%, O 18%"}, {"frequency_cm-1": 179, "symmetry": "Ag", "relative_intensity": null, "raman_active": true, "kinetic_energy": "As 40%, Ag 31%, O 29%", "motion": "shifts AsO₄ groups"}, {"frequency_cm-1": 195, "symmetry": "Au (∥ b)", "relative_intensity": 3, "raman_active": false, "kinetic_energy": "O 95%", "motion": "turns AsO₄ groups"}, {"frequency_cm-1": 195, "symmetry": "Ag", "relative_intensity": null, "raman_active": true, "kinetic_energy": "As 60%, O 39%", "motion": "shifts AsO₄ groups"}, {"frequency_cm-1": 223, "symmetry": "Bu (⊥ b)", "relative_intensity": 10, "raman_active": false, "kinetic_energy": "Fe 59%, O 22%, As 16%"}, {"frequency_cm-1": 234, "symmetry": "Au (∥ b)", "relative_intensity": 53, "raman_active": false, "kinetic_energy": "O 50%, Fe 50%"}, {"frequency_cm-1": 241, "symmetry": "Bg", "relative_intensity": null, "raman_active": true, "kinetic_energy": "O 96%", "motion": "turns AsO₄ groups"}, {"frequency_cm-1": 250, "symmetry": "Bu (⊥ b)", "relative_intensity": 29, "raman_active": false, "kinetic_energy": "Fe 49%, O 33%"}, {"frequency_cm-1": 291, "symmetry": "Bu (⊥ b)", "relative_intensity": 14, "raman_active": false, "kinetic_energy": "O 63%, Fe 28%"}, {"frequency_cm-1": 314, "symmetry": "Au (∥ b)", "relative_intensity": 6, "raman_active": false, "kinetic_energy": "O 52%, As 31%, Fe 17%", "motion": "bends AsO₄ groups"}, {"frequency_cm-1": 319, "symmetry": "Ag", "relative_intensity": null, "raman_active": true, "kinetic_energy": "O 91%", "motion": "turns AsO₄ groups"}, {"frequency_cm-1": 328, "symmetry": "Bg", "relative_intensity": null, "raman_active": true, "kinetic_energy": "O 81%, As 19%", "motion": "bends AsO₄ groups"}, {"frequency_cm-1": 350, "symmetry": "Bu (⊥ b)", "relative_intensity": 25, "raman_active": false, "kinetic_energy": "O 64%, As 26%", "motion": "bends AsO₄ groups"}, {"frequency_cm-1": 360, "symmetry": "Ag", "relative_intensity": null, "raman_active": true, "kinetic_energy": "O 93%", "motion": "bends AsO₄ groups"}, {"frequency_cm-1": 380, "symmetry": "Bg", "relative_intensity": null, "raman_active": true, "kinetic_energy": "O 96%", "motion": "bends AsO₄ groups"}, {"frequency_cm-1": 391, "symmetry": "Au (∥ b)", "relative_intensity": 2, "raman_active": false, "kinetic_energy": "O 84%", "motion": "bends AsO₄ groups"}, {"frequency_cm-1": 394, "symmetry": "Ag", "relative_intensity": null, "raman_active": true, "kinetic_energy": "O 81%, As 18%", "motion": "bends AsO₄ groups"}, {"frequency_cm-1": 410, "symmetry": "Bu (⊥ b)", "relative_intensity": 20, "raman_active": false, "kinetic_energy": "O 92%", "motion": "bends AsO₄ groups"}, {"frequency_cm-1": 462, "symmetry": "Bu (⊥ b)", "relative_intensity": 36, "raman_active": false, "kinetic_energy": "O 72%, As 18%", "motion": "bends AsO₄ groups"}, {"frequency_cm-1": 463, "symmetry": "Ag", "relative_intensity": null, "raman_active": true, "kinetic_energy": "O 91%", "motion": "bends AsO₄ groups"}, {"frequency_cm-1": 723, "symmetry": "Au (∥ b)", "relative_intensity": 100, "raman_active": false, "kinetic_energy": "O 81%, As 18%", "motion": "stretches As–O antisymmetrically"}, {"frequency_cm-1": 727, "symmetry": "Bg", "relative_intensity": null, "raman_active": true, "kinetic_energy": "O 83%, As 17%", "motion": "stretches As–O antisymmetrically"}, {"frequency_cm-1": 772, "symmetry": "Bu (⊥ b)", "relative_intensity": 60, "raman_active": false, "kinetic_energy": "O 87%", "motion": "stretches As–O"}, {"frequency_cm-1": 781, "symmetry": "Ag", "relative_intensity": null, "raman_active": true, "kinetic_energy": "O 83%, As 17%", "motion": "stretches As–O antisymmetrically"}, {"frequency_cm-1": 814, "symmetry": "Bu (⊥ b)", "relative_intensity": 73, "raman_active": false, "kinetic_energy": "O 83%, As 17%", "motion": "stretches As–O antisymmetrically"}, {"frequency_cm-1": 830, "symmetry": "Ag", "relative_intensity": null, "raman_active": true, "kinetic_energy": "O 99%", "motion": "stretches As–O symmetrically"}, {"frequency_cm-1": 835, "symmetry": "Bu (⊥ b)", "relative_intensity": 21, "raman_active": false, "kinetic_energy": "O 94%", "motion": "stretches As–O"}, {"frequency_cm-1": 842, "symmetry": "Ag", "relative_intensity": null, "raman_active": true, "kinetic_energy": "O 81%, As 19%", "motion": "stretches As–O antisymmetrically"}]}}, "structure": {"cell": {"a": 8.837, "b": 5.576, "c": 7.3, "beta": 93.97}, "sites": [["Ag", "2a", 0, 0, 0], ["Ag", "4i", 0.3271, 0, 0.8154], ["Fe", "2c", 0, 0, 0.5], ["As", "4i", 0.3421, 0, 0.3039], ["O", "4i", 0.227, 0, 0.478], ["O", "4i", 0.2414, 0, 0.0998], ["O", "8j", 0.0386, 0.2581, 0.6934]], "relaxed_in": "r²SCAN+U (U = 2.5 eV on Fe)", "starting_structure": "a calculated one, made by putting other elements into a structure from the Materials Project or the Crystallography Open Database and relaxing it with the learned potential PET-OMat"}, "ground_state": {"method": "r²SCAN+U", "program": "dft", "energy_above_hull_meV_per_atom": 6, "magnetic_order": "antiferromagnetic"}, "notes_on_the_results": {"notes": ["Those differ slightly, which adds to the error of any difference between the runs, and can by itself fail a check.", "No line or strength counts as a value, since the structure is unstable.", "The Born charges, as means over directions and each element's atoms, are 1.38 for Ag, 4.21 for Fe, 3.91 for As and −2.02 for O. A line's dipole needn't follow from the mean Born charges, since their principal values run from 0.94 to 1.76 for Ag and from −3.29 to −1.19 for O.", "An imaginary frequency means that in r²SCAN+U the crystal would distort along that vibration. Moving the atoms along the vibration at 29i cm⁻¹ would lower the space group to C2."]}, "run_times": {"this_property": ["r²SCAN+U finite-difference Γ-point phonons with their ground state (28 atoms, 72 k-points, spin-polarised): 19 min on 16 vCPUs (AMD EPYC).", "r²SCAN+U single point with Berry-phase polarisation, 43 runs (28 atoms, 140 k-points, spin-polarised): 32 s to 2.1 min each on 16 vCPUs (AMD EPYC), summing to 62 min.", "HSE06 single point (28 atoms, 30 k-points, spin-polarised): 61 s on 16 vCPUs (AMD EPYC).", "HSE06 DFPT permittivity and Born charges with their ground state (28 atoms, 30 k-points, further k-points of its own for the field's response, spin-polarised): 14 min on 32 vCPUs (AMD EPYC).", "r²SCAN+U finite-difference Γ-point phonons with their ground state (28 atoms, 280 k-points, spin-polarised): 5.4 h on 16 vCPUs (AMD EPYC).", "Together these used 115 vCPU-hours."]}}